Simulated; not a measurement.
{"formula": "Pd3Ag13", "space_group": "Amm2", "property": "plasma frequency and Fermi velocity", "method": {"name": "r²SCAN", "program": "The DFT code and BoltzTraP2 26.3.1", "known_error": "In our tests on 28 metals, its plasma frequencies missed the measured ones by 13% in the median and were mostly too high, most of all in the magnets Fe and FeSn, at 1.7 and 2.6 times the measured."}, "notes": ["BoltzTraP2 interpolated the bands from 870 irreducible k-points. The sums over the Fermi surface are at 300 K, without spin–orbit coupling. The plasma frequency is Drude's, unscreened. All electrons are taken to have one mean free path λ, which isn't calculated. Correlations that make electrons heavier are left out."], "structure": {"cell": {"a": 8.172, "b": 8.015, "c": 8.182}, "sites": [["Pd", "2a", 0, 0, 0], ["Pd", "4c", 0.2498, 0, 0.2503], ["Ag", "2a", 0, 0, 0.4982], ["Ag", "2b", 0.5, 0, 0.0022], ["Ag", "2b", 0.5, 0, 0.499], ["Ag", "4c", 0.248, 0, 0.7508], ["Ag", "4d", 0, 0.2464, 0.2494], ["Ag", "4e", 0.5, 0.2479, 0.2505], ["Ag", "8f", 0.2479, 0.2482, 1.0004]], "relaxed_in": "r²SCAN", "starting_structure": "a calculated one from the Alexandria database"}, "values": {"plasma_frequency_eV": 6.9, "rms_fermi_velocity_1e5_m_per_s": 11.0, "resistivity_times_mean_free_path_1e-16_ohm_m2": 11.8, "lowest_plasma_frequency_eV": 6.65, "highest_plasma_frequency_eV": 7.29, "resistivity_times_mean_free_path_along_best_axis_1e-16_ohm_m2": 10.8, "resistivity_times_mean_free_path_along_worst_axis_1e-16_ohm_m2": 12.5}, "ground_state": {"method": "r²SCAN", "program": "dft", "energy_above_hull_meV_per_atom": 5, "magnetic_order": "none"}, "notes_on_the_results": {"notes": ["The plasma frequency is 7.29 eV along b, 6.72 along a and 6.65 along c, with a root mean square of 6.90. On their own k-mesh, these sums have 0.25 states per eV and atom at the Fermi level.", "The resistivity times λ is 10.8 × 10⁻¹⁶ Ω m² along b, 12.4 along a and 12.5 along c, with a harmonic mean of 11.8."]}, "run_times": {"this_property": ["r²SCAN single point with band energies, 8 runs (16 atoms, 192 k-points): from 41 s (bands at 55 k-points) to 3.4 min (bands at 435 k-points) on 16 vCPUs, summing to 15 min.", "BoltzTraP2, band interpolation and Boltzmann transport, 4 runs (16 atoms, 9 bands): from 11 s (144 irreducible k-points) to 20 s (870 irreducible k-points) on 4 vCPUs (AMD EPYC), summing to 60 s.", "Together these used 4.2 vCPU-hours."]}}